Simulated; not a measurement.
{"formula": "BaCa2Cu2Ge2", "space_group": "R-3m", "property": "Bader charges", "method": {"name": "r²SCAN, with Bader's analysis of the density", "program": "our DFT code", "known_error": "In our tests on over 100 crystals, our DFT code's and VASP's mean charges of an element differed by 0.01 e in the median, and by about 0.3 e at most, in perchlorates, where our DFT code's match a calculation with all the electrons."}, "notes": ["A Bader charge is not an oxidation state: in a salt it's usually smaller, and in an alloy it also counts how the atoms share the space.", "Our own script averages the atoms' charges, and gives any maximum of the density on a bond between two like atoms of a non-metal or metalloid to those atoms.", "Electrons between the atoms, as in an electride, count as an atom's unless the density has a maximum there."], "values": {"mean_charges_e": {"Ba": 1.28, "Ca": 1.29, "Cu": -0.47, "Ge": -1.46}, "mean_basin_volumes_Å3": {"Ba": 28.9, "Ca": 15.6, "Cu": 22.4, "Ge": 33.8}}, "structure": {"cell": {"a": 4.502, "c": 29.456}, "sites": [["Ba", "3a", 0, 0, 0], ["Ca", "6c", 0, 0, 0.1277], ["Cu", "6c", 0, 0, 0.4139], ["Ge", "6c", 0, 0, 0.2506]], "relaxed_in": "r²SCAN", "starting_structure": "a calculated one from the Alexandria database"}, "ground_state": {"method": "r²SCAN", "program": "our DFT code", "energy_above_hull_meV_per_atom": 60, "magnetic_order": "none"}, "run_times": {"this_property": ["Our DFT code, r²SCAN single point with Bader charges (7 atoms, 578 k-points): 26 s on 4 vCPUs (AMD EPYC)."]}}